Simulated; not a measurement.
{"formula": "SrAg2ZnF6", "space_group": "P2_1/c", "property": "spin–orbit splittings at the band edges", "method": {"name": "r²SCAN with spin–orbit coupling", "program": "dft", "known_error": "In our tests on 11 semiconductors with no atom heavier than tellurium, r²SCAN's split-off energies were typically 5% under the measured ones (in Carrier and Wei, arXiv:cond-mat/0403409), while its gaps are usually too narrow, and its spin splittings have had only one test against measurement (Sakano et al., arXiv:1205.3005)."}, "notes": ["The bands, and so the gap, were made self-consistent with spin–orbit coupling, with no atom moved.", "The crystal has an inversion, which with time reversal keeps every level twofold, so no band's spins are split.", "Coordinates of k are in the reciprocal axes of the conventional cell.", "The remaining notes are on the crystal's structure and ground state.", "r²SCAN puts Cu's and Ag's filled d levels too high, so such a compound's gap is typically 1 to 2 eV too narrow, and can close."], "structure": {"cell": {"a": 5.796, "b": 6.01, "c": 10.056, "beta": 123.74}, "sites": [["Ag", "4e", 0.2734, 0.0598, 0.752], ["Sr", "2a", 0, 0, 0], ["Zn", "2d", 0.5, 0, 0.5], ["F", "4e", 0.1498, 0.0592, 0.2751], ["F", "4e", 0.2831, 0.6784, 0.0631], ["F", "4e", 0.4032, 0.2196, 0.0731]], "relaxed_in": "r²SCAN", "starting_structure": "a calculated one from the Alexandria database"}, "values": {"r²SCAN_gap_without_the_coupling_eV": 2.41, "r²SCAN_gap_with_the_coupling_eV": 2.33, "valence_top_at": "zone-boundary point k = (0.5, 0, 0)", "conduction_bottom_at": "Γ", "valence_spin_splitting_meV": 0, "valence_spin_splitting_coefficient_α_eV_Å": 0, "conduction_spin_splitting_meV": 0, "conduction_spin_splitting_coefficient_α_eV_Å": 0}, "ground_state": {"method": "r²SCAN", "program": "dft", "energy_above_hull_meV_per_atom": 60, "magnetic_order": "none"}, "notes_on_the_results": {"notes": ["Without the coupling, neither edge is a threefold level that lies clear of the other bands, so no split-off energy is given."]}, "run_times": {"this_property": ["r²SCAN+SOC single point with band energies (20 atoms, 36 k-points, with a search for the band edges over many further k-points): 20 s on 16 vCPUs (AMD EPYC)."]}}